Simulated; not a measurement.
{"formula": "AgTe3", "space_group": "I4/mmm", "property": "electric field gradients and quadrupole couplings", "method": {"name": "r²SCAN+rVV10", "program": "dft", "known_error": "In our tests on 74 crystals, 83 quadrupole couplings of various elements lay typically 10% from the measured ones, and within 25% four times in five, though small ones can be far off."}, "notes": ["The gradients are for atoms at rest. Vzz is the tensor's principal value of largest size. A site's number counts its element's sites in the structure's order.", "Spin–orbit coupling is left out, which can move the gradients at and beside Te. In our tests it moved some heavy elements' by next to nothing, and Bi's in Bi₂Se₃ by over half."], "caution": "Some of these results are doubtful; see the notes after them.", "structure": {"cell": {"a": 4.359, "c": 11.896}, "sites": [["Ag", "2a", 0, 0, 0], ["Te", "2b", 0, 0, 0.5], ["Te", "4e", 0, 0, 0.2465]], "relaxed_in": "r²SCAN+rVV10", "starting_structure": "a calculated one from the Alexandria database"}, "values": {"sites": {"Ag": {"Vzz_1e21_V_per_m2": 2.43, "asymmetry": 0.0, "Vzz_axis": "along c (towards a neighbouring Te)"}, "Te1": {"Vzz_1e21_V_per_m2": 64.8, "asymmetry": 0.0}, "Te2": {"Vzz_1e21_V_per_m2": -16.4, "asymmetry": 0.0}}}, "ground_state": {"method": "r²SCAN+rVV10", "program": "dft", "energy_above_hull_meV_per_atom": 38, "magnetic_order": "none"}, "notes_on_the_results": {"notes": ["By Löwdin's projections, Ag's d orbitals hold 9.88 electrons, and dxy + dx²−y² − (dxz + dyz)/2 − dz² is +0.03, with z along the axis of Vzz. These counts move charge from anions to cations, so they compare only between sites with like neighbours, and to about 0.03 electron. A positive imbalance makes Vzz more positive, but uneven p orbitals, which aren't counted, often outweigh it.", "At Te1 and Te2, a coarser mesh of k-points may change the gradient by up to a quarter, or by 0.04 × 10²¹ V/m² where it is small.", "The remaining notes are on the crystal's structure and ground state.", "The crystal's relaxation began in space group Immm with 4 atoms in the primitive cell, and ended within 0.03 Å of the higher symmetry of space group I4/mmm.", "Another structure of this formula, one from the Materials Project in space group Im-3m, lies 28 meV per atom below the crystal."]}, "run_times": {"this_property": ["r²SCAN+rVV10 single point with electric field gradients, 2 runs (4 atoms): 16 s (3,840 k-points) and 30 s (9,600 k-points) on 16 vCPUs (Intel Xeon).", "r²SCAN+rVV10 single point (4 atoms, 1,944 k-points): 12 s on 16 vCPUs (Intel Xeon).", "Together these used 15 vCPU-minutes."]}}